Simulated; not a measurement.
{"material": "YCu₅ on GaN(000-1)", "family": "contacts to nitride semiconductors", "design": {"semiconductor": "GaN", "face": "(000-1)", "contact": "YCu5"}, "name": "YCu₅ on GaN(000-1)", "semiconductor": "GaN", "semiconductor_face": "(000-1)", "contact": "YCu5", "contact_structure": "relaxed from COD 2106139", "contact_space_group": "P6/mmm", "spin": "none, so any magnetic order is left out", "terminating_element": null, "segregated_element": null, "method": "Periodic cells of alternating semiconductor and contact, each with two interfaces and its own orientation of the contact, which takes the strain. The learned potential PET-MAD chose each cell's endings and arrangement. Our DFT code then relaxed all but the semiconductor's middle in r²SCAN (PAW, 480 eV). A barrier joins r²SCAN's Fermi level to the bulk's HSE06 band edges through the electrostatic potential in that middle, with spin–orbit coupling in the valence edge. It is the named face's, and the interface energy is the mean of that face's and the opposite one's. The interface energy is against the bulk semiconductor and the strained contact, whose strain energy is the learned potential's, at the chemical potentials given, and against the pure element for any added atoms. A relaxation has settled once its forces are under 0.12 eV/Å and the next step promises under 0.03 eV, or once they are under 0.35 eV/Å and two steps have gained under 0.03 eV.", "check_against_measurements": {"summary": "This method failed its comparison with measurements on such contacts. Against published electron barriers of 13 contacts on GaN and AlN, it was 1.16 eV off (root mean square), though studies of n-type and p-type layers differ by more than that among themselves. Within one study, the difference between two contacts was 1.00 eV off, which is worse than the 0.42 eV of predicting none. AlGaN₂, BN, most compounds and interface energies are unchecked. That comparison came before the search was made to favour stoichiometric faces, and a rerun of most of its cases was still worse than predicting none. The calculated gaps of GaN and AlN are 3.15 and 5.61 eV, against a measured 3.43 (Liu et al., MRS Proceedings) and 6.02 (Physical Review B 82, 075208, 2010). So these values are this method's, and aren't known to be a real contact's.", "properties": {}}, "notes": ["with one cell, the barrier is that of the arrangement found, and another search could give a different one", "on this polar face the barrier is rough, as the potential's slope in the semiconductor's middle is followed in a straight line to the face", "every interface is clean and at 0 K; the search lets the outer 3 to 4 Å of each crystal mix, which for a reactive metal can take up most or all of the contact, as that may be only 11 Å thick", "the search is short and can miss the lowest arrangement, and the barriers have no image lowering or band bending", "the k-mesh is shifted to leave out the zone's centre, so states at a band's very edge aren't sampled; a negative barrier means that the Fermi level lies in the band, and its size is rough", "VASP supplied the band edges' small steps from the k-mesh to the true extrema, and the spin–orbit shift", "the search could add or remove outer atoms, so the element that meets the contact needn't be the one that usually ends this face"], "caution": "Some of these results are doubtful; see the notes after them.", "electron_barrier_eV": 0.3, "hole_barrier_eV": 2.85, "hse06_band_gap_eV": 3.15, "interface_energy_J_per_m2": 1.16, "values_are": "means over the cells", "cells_without_a_result": 0, "barrier_standard_error_eV": 0.27, "barrier_standard_error_is": "from the 0.27 eV by which such a contact's cells usually scatter", "chemical_potentials_against_the_elements_eV": {"Ga": -0.65, "N": -0.65, "Y": -0.6, "Cu": -0.12}, "cells": [{"contact_face": "(0001)", "contact_strains_percent": [-2.5, -2.5], "area_angstrom2": 61.6, "formula": "Cu47Ga56N61Y15", "electron_barrier_eV": 0.3, "hole_barrier_eV": 2.85, "interface_energy_J_per_m2": 1.16, "rough_electron_barrier_at_the_opposite_face_eV": 0.86, "depth_of_the_deepest_atom_whose_bonding_differs_from_the_bulks_angstrom": 5.2, "k_mesh": [4, 4, 1], "largest_force_eV_per_angstrom": 0.085, "relaxation_settled": true, "thickest_mixed_layer_angstrom": 1.2, "contact_atoms": 62, "contact_atoms_over_3.6_angstrom_from_the_semiconductors": 41, "structure_from_the_learned_potential": {"lattice_angstrom": [[6.377, 5.523, 0.0], [-7.971, 2.761, 0.0], [2.455, 1.426, 37.689]], "species": ["Cu", "Cu", "Cu", "Cu", "Cu", "Cu", "Cu", "Cu", "Cu", "Y", "Cu", "Cu", "Cu", "Cu", "Cu", "Y", "Y", "N", "Cu", "N", "N", "N", "Y", "Y", "Ga", "Ga", "N", "N", "N", "Ga", "N", "N", "N", "Ga", "N", "Ga", "Ga", "Ga", "Ga", "Ga", "Ga", "Ga", "Ga", "Ga", "Ga", "N", "N", "N", "N", "N", "N", "N", "Ga", "Ga", "Ga", "Ga", "Ga", "Ga", "Ga", "N", "N", "N", "N", "N", "N", "N", "Ga", "Ga", "Ga", "Ga", "Ga", "Ga", "Ga", "N", "N", "N", "N", "N", "N", "N", "Ga", "Ga", "Ga", "Ga", "Ga", "Ga", "Ga", "N", "N", "N", "N", "N", "N", "N", "Ga", "Ga", "Ga", "Ga", "Ga", "Ga", "Ga", "N", "N", "N", "N", "N", "N", "N", "Ga", "Ga", "Ga", "Ga", "Ga", "Ga", "Ga", "N", "N", "N", "N", "N", "N", "N", "Ga", "Ga", "Ga", "Ga", "Ga", "Ga", "Ga", "N", "N", "N", "N", "N", "N", "N", "Y", "Y", "Cu", "Cu", "Y", "Y", "N", "Cu", "Cu", "Cu", "Cu", "Cu", "Cu", "Cu", "Cu", "Cu", "Y", "Y", "Y", "Cu", "Cu", "Cu", "Cu", "Cu", "Cu", "Cu", "Cu", "Cu", "Cu", "Cu", "Cu", "Cu", "Cu", "Cu", "Y", "Y", "Y", "Cu", "Cu", "Cu", "Cu", "Cu", "Cu"], "cartesian_positions_angstrom": [[-3.207, 4.536, -14.816], [-5.594, 4.116, -14.705], [0.823, 3.148, -14.643], [-3.92, 2.242, -14.682], [-0.804, 4.918, -14.655], [-0.068, 0.938, -14.561], [-2.481, 6.839, -14.591], [3.971, 5.94, -14.592], [1.681, 5.36, -14.572], [0.073, 7.302, -13.294], [-4.227, 3.752, -12.794], [-2.18, 5.257, -12.722], [0.89, 1.853, -12.492], [-1.032, 0.023, -12.527], [0.305, 4.334, -12.537], [3.198, 3.728, -11.956], [-1.933, 2.603, -11.443], [-3.426, 4.613, -11.209], [2.212, 6.401, -11.181], [1.402, 2.81, -10.818], [3.991, 5.702, -10.98], [-5.706, 1.89, -11.208], [-1.13, 6.316, -10.442], [-5.288, 3.727, -10.056], [0.391, 3.278, -9.172], [-1.627, 0.505, -9.177], [-1.456, 2.503, -9.245], [0.168, 5.212, -8.966], [-1.485, 7.91, -8.973], [1.652, 6.219, -8.27], [1.613, 2.515, -7.707], [-4.774, 2.562, -7.71], [3.315, 5.365, -7.746], [-2.593, 3.21, -7.766], [-2.997, 5.274, -7.535], [3.327, 3.434, -7.85], [-6.861, 3.252, -7.57], [-1.146, 6.009, -7.626], [-4.754, 2.734, -5.569], [-3.161, 5.469, -5.473], [-1.628, 2.763, -5.591], [-0.043, 5.563, -5.506], [0.033, 0.018, -5.474], [1.545, 2.758, -5.574], [3.25, 5.542, -5.608], [-6.3, 3.714, -4.848], [3.179, 3.683, -5.012], [-3.223, 3.668, -4.837], [-1.646, 6.468, -4.798], [-1.587, 0.925, -4.89], [-0.011, 3.685, -4.913], [1.627, 6.42, -4.937], [-6.377, 3.682, -2.917], [3.188, 3.682, -2.917], [-3.188, 3.682, -2.917], [-1.594, 6.443, -2.917], [-1.594, 0.92, -2.917], [0.0, 3.682, -2.917], [1.594, 6.443, -2.917], [-4.783, 2.761, -2.277], [-3.188, 5.522, -2.277], [-1.594, 2.761, -2.277], [0.0, 5.522, -2.277], [0.0, 0.0, -2.277], [1.594, 2.761, -2.277], [3.188, 5.522, -2.277], [-4.783, 2.761, -0.32], [-3.188, 5.522, -0.32], [-1.594, 2.761, -0.32], [0.0, 5.522, -0.32], [0.0, 0.0, -0.32], [1.594, 2.761, -0.32], [3.188, 5.522, -0.32], [-6.377, 3.682, 0.32], [3.188, 3.682, 0.32], [-3.188, 3.682, 0.32], [-1.594, 6.443, 0.32], [-1.594, 0.92, 0.32], [0.0, 3.682, 0.32], [1.594, 6.443, 0.32], [-6.377, 3.682, 2.277], [3.188, 3.682, 2.277], [-3.188, 3.682, 2.277], [-1.594, 6.443, 2.277], [-1.594, 0.92, 2.277], [0.0, 3.682, 2.277], [1.594, 6.443, 2.277], [-4.783, 2.761, 2.917], [-3.188, 5.522, 2.917], [-1.594, 2.761, 2.917], [0.0, 5.522, 2.917], [0.0, 0.0, 2.917], [1.594, 2.761, 2.917], [3.188, 5.522, 2.917], [-4.778, 2.766, 4.858], [-3.192, 5.522, 4.86], [-1.592, 2.764, 4.863], [-0.0, 5.524, 4.858], [0.0, 0.002, 4.862], [1.593, 2.768, 4.859], [3.192, 5.526, 4.859], [-6.373, 3.688, 5.504], [3.186, 3.685, 5.516], [-3.186, 3.683, 5.522], [-1.598, 6.439, 5.507], [-1.595, 0.923, 5.519], [0.001, 3.687, 5.524], [1.594, 6.446, 5.507], [1.6, 6.446, 7.434], [-6.374, 3.69, 7.434], [-1.603, 6.438, 7.437], [3.174, 3.686, 7.45], [-3.178, 3.686, 7.459], [0.001, 3.692, 7.461], [-1.591, 0.924, 7.456], [-1.579, 8.275, 8.067], [-4.78, 2.76, 8.1], [-3.207, 5.529, 8.115], [0.006, 5.544, 8.116], [-1.584, 2.77, 8.127], [3.179, 5.525, 8.115], [1.584, 2.764, 8.127], [-1.549, 8.23, 9.982], [-4.799, 2.778, 10.008], [0.007, 5.627, 10.026], [-3.259, 5.558, 10.041], [-1.561, 2.699, 10.06], [3.224, 5.552, 10.039], [1.559, 2.721, 10.059], [-1.538, 0.867, 10.643], [-3.183, 3.67, 10.775], [-1.636, 6.43, 10.778], [-6.384, 3.658, 10.738], [3.127, 3.708, 10.82], [0.002, 3.772, 10.823], [1.645, 6.456, 10.883], [-1.66, 4.598, 12.324], [1.56, 4.564, 12.436], [-6.346, 4.123, 12.669], [-4.289, 5.773, 12.737], [-4.014, 2.451, 12.777], [-1.024, 0.214, 12.753], [-1.832, 2.377, 13.327], [-0.685, 5.934, 14.732], [-5.458, 5.009, 14.725], [3.311, 4.594, 14.759], [-3.08, 5.537, 14.76], [-6.357, 2.723, 14.744], [0.128, 1.943, 14.699], [-1.546, 3.643, 14.913], [1.619, 6.332, 14.903], [-2.378, 1.374, 14.962], [0.852, 4.148, 16.724], [-3.918, 3.208, 16.832], [5.644, 5.031, 16.733], [-1.204, 2.251, 16.932], [0.31, 6.928, 16.879], [3.49, 3.192, 16.85], [1.377, 1.39, 16.831], [3.016, 5.95, 16.916], [-1.802, 5.052, 16.848], [2.436, 2.293, 18.909], [-2.304, 1.341, 18.961], [-0.74, 5.978, 18.9], [-1.511, 3.663, 18.91], [-6.326, 2.761, 18.92], [3.246, 4.575, 18.931], [0.079, 1.82, 18.973], [1.656, 6.418, 18.911], [-3.132, 5.517, 18.881], [0.858, 4.137, 20.926], [-3.917, 3.205, 20.746], [5.65, 5.05, 20.979], [-1.274, 2.284, 21.029], [0.358, 6.923, 20.97], [3.498, 3.187, 20.982], [1.425, 1.377, 21.048], [2.985, 5.973, 21.011], [-1.831, 5.037, 20.922]]}, "structure_relaxed_in_r2scan": {"lattice_angstrom": [[6.377, 5.523, 0.0], [-7.971, 2.761, 0.0], [2.504, 1.4, 37.738]], "species": ["Cu", "Cu", "Cu", "Cu", "Cu", "Cu", "Cu", "Cu", "Cu", "Y", "Cu", "Cu", "Cu", "Cu", "Cu", "Y", "Y", "N", "Cu", "N", "N", "N", "Y", "Y", "Ga", "Ga", "N", "N", "N", "Ga", "N", "N", "N", "Ga", "N", "Ga", "Ga", "Ga", "Ga", "Ga", "Ga", "Ga", "Ga", "Ga", "Ga", "N", "N", "N", "N", "N", "N", "N", "Ga", "Ga", "Ga", "Ga", "Ga", "Ga", "Ga", "N", "N", "N", "N", "N", "N", "N", "Ga", "Ga", "Ga", "Ga", "Ga", "Ga", "Ga", "N", "N", "N", "N", "N", "N", "N", "Ga", "Ga", "Ga", "Ga", "Ga", "Ga", "Ga", "N", "N", "N", "N", "N", "N", "N", "Ga", "Ga", "Ga", "Ga", "Ga", "Ga", "Ga", "N", "N", "N", "N", "N", "N", "N", "Ga", "Ga", "Ga", "Ga", "Ga", "Ga", "Ga", "N", "N", "N", "N", "N", "N", "N", "Ga", "Ga", "Ga", "Ga", "Ga", "Ga", "Ga", "N", "N", "N", "N", "N", "N", "N", "Y", "Y", "Cu", "Cu", "Y", "Y", "N", "Cu", "Cu", "Cu", "Cu", "Cu", "Cu", "Cu", "Cu", "Cu", "Y", "Y", "Y", "Cu", "Cu", "Cu", "Cu", "Cu", "Cu", "Cu", "Cu", "Cu", "Cu", "Cu", "Cu", "Cu", "Cu", "Cu", "Y", "Y", "Y", "Cu", "Cu", "Cu", "Cu", "Cu", "Cu"], "cartesian_positions_angstrom": [[-3.208, 4.558, -14.8], [-5.58, 4.154, -14.676], [0.848, 3.183, -14.632], [-3.943, 2.276, -14.719], [-0.808, 4.982, -14.718], [-0.055, 0.971, -14.524], [-2.486, 6.869, -14.584], [3.966, 5.976, -14.598], [1.674, 5.414, -14.594], [0.103, 7.337, -13.245], [-4.184, 3.742, -12.776], [-2.144, 5.259, -12.728], [0.856, 1.903, -12.393], [-1.034, 0.015, -12.505], [0.261, 4.412, -12.627], [3.205, 3.707, -11.916], [-1.924, 2.594, -11.405], [-3.372, 4.587, -11.191], [2.22, 6.388, -11.048], [1.505, 2.727, -10.697], [3.993, 5.656, -10.909], [-5.655, 1.927, -11.163], [-1.1, 6.307, -10.464], [-5.17, 3.72, -9.968], [0.419, 3.252, -9.143], [-1.62, 0.457, -9.117], [-1.424, 2.456, -9.202], [0.152, 5.179, -8.966], [-1.5, 7.797, -8.881], [1.66, 6.207, -8.317], [1.634, 2.492, -7.664], [-4.736, 2.549, -7.696], [3.304, 5.337, -7.71], [-2.578, 3.188, -7.759], [-3.0, 5.241, -7.523], [3.332, 3.416, -7.858], [-6.88, 3.266, -7.557], [-1.164, 6.023, -7.661], [-4.754, 2.72, -5.577], [-3.159, 5.462, -5.471], [-1.624, 2.754, -5.58], [-0.047, 5.561, -5.536], [0.033, 0.032, -5.468], [1.55, 2.743, -5.568], [3.242, 5.528, -5.61], [-6.293, 3.707, -4.824], [3.183, 3.674, -4.986], [-3.221, 3.663, -4.824], [-1.645, 6.47, -4.8], [-1.595, 0.92, -4.872], [-0.011, 3.684, -4.907], [1.622, 6.412, -4.926], [-6.377, 3.682, -2.917], [3.188, 3.682, -2.917], [-3.188, 3.682, -2.917], [-1.594, 6.443, -2.917], [-1.594, 0.92, -2.917], [0.0, 3.682, -2.917], [1.594, 6.443, -2.917], [-4.783, 2.761, -2.277], [-3.188, 5.522, -2.277], [-1.594, 2.761, -2.277], [0.0, 5.522, -2.277], [0.0, 0.0, -2.277], [1.594, 2.761, -2.277], [3.188, 5.522, -2.277], [-4.783, 2.761, -0.32], [-3.188, 5.522, -0.32], [-1.594, 2.761, -0.32], [0.0, 5.522, -0.32], [0.0, 0.0, -0.32], [1.594, 2.761, -0.32], [3.188, 5.522, -0.32], [-6.377, 3.682, 0.32], [3.188, 3.682, 0.32], [-3.188, 3.682, 0.32], [-1.594, 6.443, 0.32], [-1.594, 0.92, 0.32], [0.0, 3.682, 0.32], [1.594, 6.443, 0.32], [-6.377, 3.682, 2.277], [3.188, 3.682, 2.277], [-3.188, 3.682, 2.277], [-1.594, 6.443, 2.277], [-1.594, 0.92, 2.277], [0.0, 3.682, 2.277], [1.594, 6.443, 2.277], [-4.783, 2.761, 2.917], [-3.188, 5.522, 2.917], [-1.594, 2.761, 2.917], [0.0, 5.522, 2.917], [0.0, 0.0, 2.917], [1.594, 2.761, 2.917], [3.188, 5.522, 2.917], [-4.785, 2.762, 4.866], [-3.197, 5.52, 4.868], [-1.597, 2.759, 4.87], [-0.006, 5.52, 4.865], [-0.006, -0.002, 4.87], [1.587, 2.763, 4.865], [3.187, 5.522, 4.866], [-6.38, 3.684, 5.502], [3.178, 3.682, 5.51], [-3.191, 3.679, 5.514], [-1.602, 6.437, 5.507], [-1.599, 0.92, 5.517], [-0.005, 3.683, 5.517], [1.589, 6.442, 5.5], [1.592, 6.436, 7.442], [-6.388, 3.685, 7.447], [-1.61, 6.433, 7.456], [3.162, 3.683, 7.46], [-3.186, 3.681, 7.467], [-0.007, 3.685, 7.471], [-1.596, 0.917, 7.474], [-1.588, 8.269, 8.074], [-4.791, 2.753, 8.08], [-3.22, 5.524, 8.095], [0.002, 5.533, 8.103], [-1.593, 2.764, 8.115], [3.173, 5.521, 8.105], [1.574, 2.757, 8.123], [-1.56, 8.217, 10.022], [-4.807, 2.771, 10.001], [0.0, 5.603, 10.047], [-3.275, 5.55, 10.044], [-1.579, 2.712, 10.076], [3.204, 5.537, 10.064], [1.55, 2.724, 10.085], [-1.549, 0.873, 10.638], [-3.201, 3.667, 10.725], [-1.648, 6.403, 10.725], [-6.385, 3.654, 10.737], [3.11, 3.7, 10.788], [-0.015, 3.763, 10.815], [1.63, 6.452, 10.845], [-1.732, 4.602, 12.374], [1.519, 4.516, 12.56], [-6.382, 4.161, 12.695], [-4.274, 5.81, 12.775], [-4.121, 2.463, 12.76], [-1.083, 0.392, 12.809], [-1.995, 2.462, 13.287], [-0.604, 5.913, 14.728], [-5.392, 4.995, 14.754], [3.351, 4.611, 14.797], [-3.018, 5.588, 14.809], [-6.302, 2.722, 14.795], [0.223, 1.898, 14.836], [-1.426, 3.636, 14.925], [1.667, 6.342, 14.93], [-2.376, 1.449, 14.983], [0.915, 4.132, 16.836], [-3.846, 3.236, 16.905], [5.685, 5.041, 16.821], [-1.145, 2.238, 16.95], [0.373, 6.939, 16.923], [3.538, 3.203, 16.885], [1.47, 1.36, 16.911], [3.048, 5.964, 16.941], [-1.724, 5.083, 16.859], [2.492, 2.302, 18.972], [-2.254, 1.352, 18.987], [-0.684, 5.978, 18.935], [-1.456, 3.675, 18.929], [-6.277, 2.763, 18.991], [3.301, 4.584, 18.977], [0.133, 1.83, 19.014], [1.709, 6.428, 18.958], [-3.082, 5.507, 18.92], [0.919, 4.122, 21.049], [-3.89, 3.194, 20.845], [5.699, 5.078, 21.042], [-1.241, 2.307, 21.032], [0.374, 6.907, 21.01], [3.571, 3.184, 21.037], [1.486, 1.381, 21.105], [3.043, 5.965, 21.041], [-1.79, 5.051, 20.951]]}}], "notes_on_the_results": {"known_limit": "This design's search didn't favour stoichiometric faces.", "notes": ["in cell 1 one or more of the contact's atoms have at least four N neighbours, as in their nitride, which the mixed layer's thickness can miss; the barrier is that of this reacted interface", "in cell 1 the two interfaces together hold much more N than the semiconductor's formula gives, as the search could add and remove atoms; a real contact with less N to draw on could have another barrier", "the chemical potentials given are in the middle of the range that the two crystals allow; the search could add or remove atoms at those, as if from a reservoir, and the interface energy includes what that gained; had the two crystals been their only source, with pure elements left over, the same cells would give about 2.0 J/m², or less if those elements reacted in turn"]}, "run_times": ["structure search with the learned potential PET-MAD (179 atoms): 803 s on 16 vCPUs (AMD EPYC).", "r²SCAN relaxation in our DFT code (179 atoms): 433 s on 16 vCPUs (AMD EPYC).", "r²SCAN single point in our DFT code (179 atoms): 1,030 s on 16 vCPUs (AMD EPYC)."]}